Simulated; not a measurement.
{"formula": "Hf3Fe8Zn", "space_group": "R3m", "property": "plasma frequency and Fermi velocity", "method": {"name": "r²SCAN", "program": "The DFT code and BoltzTraP2 26.3.1", "known_error": "In our tests on 28 metals, its plasma frequencies missed the measured ones by 13% in the median and were mostly too high, most of all in the magnets Fe and FeSn, at 1.7 and 2.6 times the measured."}, "notes": ["BoltzTraP2 interpolated the bands from 968 irreducible k-points. The sums over the Fermi surface are at 300 K, without spin–orbit coupling. The plasma frequency is Drude's, unscreened. All electrons are taken to have one mean free path λ, which isn't calculated. Correlations that make electrons heavier are left out.", "These are the figures of the magnetic order that is given, and can change much with that order.", "The remaining notes are on the crystal's structure and ground state.", "r²SCAN puts the magnetic metals Cr, Fe and Co too low in energy beside many of their compounds, so one that has been made can seem unstable, most of all where that element is among its competing phases.", "r²SCAN can give a metal moments that are too large, or that the real one lacks, and can choose the wrong order."], "values": {"plasma_frequency_eV": 2.83, "rms_fermi_velocity_1e5_m_per_s": 2.28, "resistivity_times_mean_free_path_1e-16_ohm_m2": 17.5, "lowest_plasma_frequency_eV": 2.62, "highest_plasma_frequency_eV": 2.93, "resistivity_times_mean_free_path_along_best_axis_1e-16_ohm_m2": 16.2, "resistivity_times_mean_free_path_along_worst_axis_1e-16_ohm_m2": 20.7, "spin_polarisation_of_current_percent": 44}, "structure": {"cell": {"a": 4.917, "c": 24.064}, "sites": [["Hf", "3a", 0, 0, 0], ["Hf", "3a", 0, 0, 0.1276], ["Hf", "3a", 0, 0, 0.5072], ["Fe", "3a", 0, 0, 0.3152], ["Fe", "3a", 0, 0, 0.815], ["Fe", "9b", 0.1661, 0.8339, 0.3983], ["Fe", "9b", 0.1674, 0.8326, 0.8989], ["Zn", "3a", 0, 0, 0.6297]], "relaxed_in": "r²SCAN", "starting_structure": "a calculated one from the Alexandria database"}, "ground_state": {"method": "r²SCAN", "program": "dft", "energy_above_hull_meV_per_atom": 42, "magnetic_order": "ferrimagnetic"}, "notes_on_the_results": {"notes": ["The plasma frequency is 2.93 eV in the ab plane and 2.62 along c, with a root mean square of 2.83.", "The resistivity times λ is 16.2 × 10⁻¹⁶ Ω m² in the ab plane and 20.7 along c, with a harmonic mean of 17.5.", "The mean plasma frequency is 2.40 eV for the majority spin and 1.50 eV for the minority spin, which add in squares. In these sums the two spins have 0.24 and 0.59 states per eV and atom, with root-mean-square velocities of 3.60 and 1.43 × 10⁵ m/s. With one relaxation time, the current's spin polarisation is 44%, in favour of the majority spin."]}, "run_times": {"this_property": ["r²SCAN single point with band energies, 9 runs (12 atoms, 512 k-points, spin-polarised): from 24 s (bands at 58 k-points) to 2.1 min (bands at 320 k-points) on 16 vCPUs, summing to 11 min.", "BoltzTraP2, band interpolation and Boltzmann transport, 4 runs (12 atoms): from 6 s (18 bands, 58 irreducible k-points) to 13 s (19 bands, 968 irreducible k-points) on 4 vCPUs (AMD EPYC), summing to 32 s.", "Together these used 3.0 vCPU-hours."]}}